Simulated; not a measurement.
{"fragment": "NH3", "formula": "H3N", "covered_by": "CH2CHCH2*, 2 in the cell, or 1.8 a nm²", "face": "Mo(110)", "about": "Part of a network of reactions for the thermal atomic layer deposition of Mo on itself. The slab was cut from the crystal at rev-vdW-DF2's lattice (a = 3.149 Å), and is 6.7 Å thick, with its lowest 50% of atoms held. In rev-vdW-DF2's tests of this slab with Cl, CO and an adatom, a finer k-mesh than the energies' moved an energy of adsorption by up to 0.03 eV (1.5%), a wider cell (where the site was the same) by 0.02 eV (0.8%), and more held layers by 0.02 eV (0.9%), where the percentages are of those energies' mean size. ", "method": "Plane-wave PAW DFT in our DFT code. rev-vdW-DF2 made the structures and vibrations, from starts that learned potentials proposed, and r²SCAN+rVV10, optB88-vdW and RPBE are single points on those structures. optB88-vdW is close kin to rev-vdW-DF2, so their agreement shows little. RPBE has no dispersion, so it binds large fragments too weakly, to the slab and to each other. A star marks what is adsorbed. Energies are electronic, with no zero-point energy unless they say so. PET-MAD ran with D3 dispersion. The slab is Mo64, with its lowest 32 atoms held, in a cell of 1.12 nm² by 22.5 Å, with a dipole correction. Its k-mesh is 2×2 shifted for structures and 3×3 for energies, which are extrapolated from a Gaussian smearing of 0.2 eV. Each energy had a search for lower electronic states. rev-vdW-DF2's also tested for a magnet, and the other methods have spin only where it found one. In a bond or a structure the slab's atoms are marked (s) and the layer's (l), and z is from the slab's highest atom under the layer alone. Atoms count as bonded within 1.22 times the sum of their covalent radii plus 0.1 Å, and hollows of different stacking aren't told apart. Wavenumbers are with the slab held still, so by the reduced mass the stretch of a bond to one of its atoms is too low, by up to about half where that atom is much the lighter. The layer is held still too, so the stretch of a heavy atom's bond to one of its light atoms can be several times too low. The layer's copies are spectators, and whatever the equation names is added to them. Every structure has that same count, which stay whole on the slab but are arranged anew, and its energy is taken against the layer alone, as its own search arranged it, which needn't be the lowest way. What is added can squeeze the spectators into the rest of a small cell, which can cost more than on a wide face at this coverage. Only a metal atom that is added, bare or in a complex, may bond to spectators, and not if one of its ligands is their like. Any other bond to one counts as another species, and so as another step. Whether such a layer would form, or last at a process's temperature, isn't tested here.", "the_layer_alone_in_rev-vdW-DF2": {"copies_by_their_bonds": {"C to 1 Mo; C to 2 Mo; C to 3 Mo; H to 1 Mo (×2)": 2}}, "known_errors": ["Against 9 binding energies of H, O and small molecules on Ru, Rh and Ir, derived from measurements, the mean absolute error was 0.33 eV (29% of the mean size) in rev-vdW-DF2, 0.49 (43%) in r²SCAN+rVV10, 0.33 (29%) in optB88-vdW and 0.29 (25%) in RPBE. In rev-vdW-DF2, all of them were too strong. RPBE's error is mostly that of NH₃ and two alkanes, which it binds too weakly or not at all. In rev-vdW-DF2, 7 differences between them of over 0.2 eV (0.61 on average) were 25% off, and 100% had the right sign. So rev-vdW-DF2 missed our pass mark (0.2 eV and 25%, with differences under 50% off and 85% right in sign). Trends between faces are barely tested. No measured case had a halogen, a precursor or a large ligand, or was on Mo or a compound.", "That check is of clean faces. Among spectators only two values were checked, water's binding among O on Ru and CO's barrier to burning among O on Rh (with 0.44 of a layer, against the measured 0.5), and the mean absolute error was 0.18 eV (20% of the mean size) in rev-vdW-DF2, 0.33 (37%) in r²SCAN+rVV10, 0.18 (21%) in optB88-vdW and 0.27 (30%) in RPBE. These are too few for a pass.", "A lower arrangement may exist. A fragment that is no step's reactant has seldom had such a start.", "Of 161 random states and tops on covered faces, a search twice as long from another seed found one lower by over 0.1 eV for 29 (18%), by 1.12 eV at most, and only a higher one for 25. It found one for 1 of the 2 that had none.", "In 14 random cases with no spin in the narrower cells, VASP's r²SCAN+rVV10 gave the saddles' heights over their two ends within 0.008 eV of this program's on average (1.0% of their mean size), and 0.04 eV at worst."], "search": "The learned potential PET-MAD relaxed 72 starts, and then 32 changes to the lowest. Another learned potential relaxed the lowest again. DFT relaxed 4 of the proposed structures.", "reaction": "NH3(g) → NH3*", "its_energy_eV": {"covered": {"rev-vdW-DF2": -0.98, "r²SCAN+rVV10": -1.06, "optB88-vdW": -0.98, "RPBE": -0.46, "range": "0.60 eV, 69% of their mean size (0.08 eV without RPBE)", "signs": "agree"}, "clean": {"rev-vdW-DF2": -1.12, "r²SCAN+rVV10": -1.21, "optB88-vdW": -1.12, "RPBE": -0.67}}, "rise_from_the_clean_face_eV": {"rev-vdW-DF2": 0.14, "r²SCAN+rVV10": 0.15, "optB88-vdW": 0.14, "RPBE": 0.21, "range": "0.07 eV, 44% of their mean size (0.01 eV without RPBE)", "signs": "agree"}, "in_rev-vdW-DF2": {"bonded": "N to 1 Mo", "bonded_on_the_clean_face": "N to 1 Mo", "bonds_to_the_slab_Å": {"N1–Mo(s)": [2.31]}, "own_bonds_Å": {"N1–H2": 1.03, "N1–H3": 1.02, "N1–H4": 1.02}, "bader_charge_e": 0.04, "bader_charges_e": {"N1": -1.07, "H2": 0.37, "H3": 0.37, "H4": 0.37}, "work_function_eV": {"the_layer_alone": 3.99, "with_it": 3.47}, "wavenumbers_cm-1": "95 113 134 312 509 515 1109 1567 1574 3298 3417 3422", "to_the_nearest_spectators_Å": ["H2–H(l) 2.51", "H2–H(l) 2.81"], "structure_Å": "N1 0.00 0.00 2.33; H2 0.84 -0.46 2.70; H3 -0.82 -0.51 2.66; H4 -0.05 0.96 2.69; Mo(s) -0.03 0.00 0.03; H(l) 2.98 0.60 1.93; H(l) 0.64 -3.15 1.93"}, "run_times": ["a search for a fragment's layers with the learned potential PET-MAD (128 atoms): 2,305 s on 16 vCPUs (AMD EPYC).", "anneals by molecular dynamics, and relaxations with a learned potential, and not DFT (80 atoms): 103 s on one shared H100.", "relaxations with a learned potential, and not DFT, 2 runs (80 to 84 atoms): 1 s each on one shared H100.", "rev-vdW-DF2 relaxation of a slab in our DFT code, 8 runs (80 to 84 atoms): 76 to 184 s each on 16 vCPUs (AMD EPYC, Intel Xeon).", "rev-vdW-DF2 single point on a slab in our DFT code, with a search for lower electronic states, 4 runs (80 to 84 atoms): 27 to 311 s each on 16 vCPUs (AMD EPYC, Intel Xeon).", "a search for a fragment's poses with the learned potential PET-MAD (68 atoms): 48 s on 16 vCPUs (AMD EPYC).", "a search for a fragment's poses among spectators with the learned potential PET-MAD (84 atoms): 170 s on 16 vCPUs (AMD EPYC).", "r²SCAN+rVV10 single point on a slab in our DFT code, with a search for lower electronic states, 2 runs (80 to 84 atoms): 192 to 456 s each on 16 vCPUs (Intel Xeon).", "optB88-vdW single point on a slab in our DFT code, with a search for lower electronic states, 2 runs (80 to 84 atoms): 49 to 64 s each on 16 vCPUs (AMD EPYC).", "RPBE single point on a slab in our DFT code, with a search for lower electronic states, 2 runs (80 to 84 atoms): 38 to 44 s each on 16 vCPUs (AMD EPYC).", "rev-vdW-DF2 force constants of an adsorbate by finite differences in our DFT code (84 atoms): 399 s on 16 vCPUs (Intel Xeon)."]}